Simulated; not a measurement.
{"series": "Nb through sheets with no defect", "what_changes": "the sheet", "about": "These values are gathered from the members' own records, and the series may have further members that aren't given here. A pair of members is compared in the methods that have both. The methods disagree on it if two put it in opposite orders, each by more than any stated margin, and it's otherwise too close to tell if one is within that margin. Signs are counted likewise. A percentage is null where the mean size is within the margin. Agreement between methods doesn't show that they're right.", "quantities": [{"quantity": "the barrier for one neutral atom to pass through, from where it lands on the upper face (0 where it falls into the opening; a low one can hide a deep trap, as it leaves out the energy to get away), in eV", "methods_and_checks": ["Plane-wave PAW DFT in our DFT code, on a neutral, free-standing sheet. r²SCAN+rVV10 (in TaS₂ and NbS₂, rev-vdW-DF2) relaxed the minima and paths, which the learned potential PET-MAD-S 1.6 proposed, and the other functionals are single points at its structures. The barriers are unchecked, as we found no measured one for a metal's passage through a known opening. Against related measurements, mostly on supported sheets or bulk crystals, r²SCAN+rVV10 missed two of our marks. Taking a top under the free atom's energy plus 0.3 eV as passable, it gave 4 of 5 reported outcomes (3 of them inferred with DFT's help), but not the only one that was blocked, Au at bilayer silica. For K on graphene it gave a binding 46% (0.46 eV) stronger, and a height just over 7% lower, than those on graphite, against marks of 25% and 7%. It met our marks on 6 bond lengths in graphene's holes (1.2% off on average; 4 are EXAFS fits of N-doped carbon powders) and on adatoms' sites and magnetism (5 of 6 right, but not Co's site). The search can miss a lower path or minimum. A second one, with other random starts and twice the effort, moved 5 of 58 random cases' barriers by over 0.1 eV: one down by 0.4 eV (53%), and four up by 8 to 14%. Another learned potential led DFT to a barrier over 0.1 eV lower in 2 of 27 (by 4 to 5%), and to such a deeper minimum in 1 of 28 (by 7% of its binding). Cells about twice as large moved 10 barriers by 0.05 eV on average (1.5% of their mean, but 45% of the smallest), and their binding energies by up to 7%, though the cases that depend most on the k-mesh weren't among them. In 4 cases VASP, on the same structures, differed by up to 0.02 eV in the barrier (at most 8%) and up to 0.13 eV in the binding energy (29% of that one)."], "members": [{"member": "graphene", "note": "In r²SCAN+rVV10 the cell's moment is 5 μB at the upper landing and 3 at the top, so the barrier assumes that the spin changes freely on the way.", "r²SCAN+rVV10": 6.82, "HSE06+rVV10": 7.21, "rev-vdW-DF2": 6.21, "RPBE": 6.16}, {"member": "hexagonal bilayer SiO₂", "r²SCAN+rVV10": 0.71, "HSE06+rVV10": 0.71, "rev-vdW-DF2": 0.64, "RPBE": 1.18}, {"member": "monolayer 1H-MoSe₂", "note": "A trap lies on the path, out of which the atom has to climb about 2.5 eV in r²SCAN+rVV10, more than the barrier from above. In r²SCAN+rVV10 the cell's moment is 5 μB at the upper landing and 1 at the top, so the barrier assumes that the spin changes freely on the way.", "r²SCAN+rVV10": 0.69, "HSE06+rVV10": 0.72, "rev-vdW-DF2": 0.36, "RPBE": 0.56}, {"member": "monolayer 1H-MoS₂", "note": "A trap lies on the path, out of which the atom has to climb about 3.6 eV in r²SCAN+rVV10, more than the barrier from above. In r²SCAN+rVV10 the cell's moment is 5 μB at the upper landing and 1 at the top, so the barrier assumes that the spin changes freely on the way.", "r²SCAN+rVV10": 2.19, "HSE06+rVV10": 1.61, "rev-vdW-DF2": 1.94, "RPBE": 2.37}, {"member": "monolayer 1H-MoTe₂", "note": "A trap lies on the path, out of which the atom has to climb about 3.9 eV in r²SCAN+rVV10, more than the barrier from above. In r²SCAN+rVV10 the cell's moment is 5 μB at the upper landing and 1 at the top, so the barrier assumes that the spin changes freely on the way. The top is a crossing of two electronic states, and not a smooth saddle. Other functionals would put that crossing elsewhere, so their single points there are probably too low.", "r²SCAN+rVV10": 0.78, "HSE06+rVV10": 0.72, "rev-vdW-DF2": 0.38, "RPBE": 0.66}, {"member": "monolayer 1H-NbS₂", "rev-vdW-DF2": 2.62, "r²SCAN+rVV10": 2.89, "RPBE": 2.65}, {"member": "monolayer 1H-TaS₂", "rev-vdW-DF2": 2.93, "r²SCAN+rVV10": 3.23, "RPBE": 2.99}, {"member": "monolayer 1H-WSe₂", "note": "A trap lies on the path, out of which the atom has to climb about 2.9 eV in r²SCAN+rVV10, more than the barrier from above. In r²SCAN+rVV10 the cell's moment is 5 μB at the upper landing and 1 at the top, so the barrier assumes that the spin changes freely on the way.", "r²SCAN+rVV10": 0.86, "HSE06+rVV10": 0.89, "rev-vdW-DF2": 0.52, "RPBE": 0.75}, {"member": "monolayer 1H-WS₂", "note": "A trap lies on the path, out of which the atom has to climb about 4.5 eV in r²SCAN+rVV10, more than the barrier from above. In r²SCAN+rVV10 the cell's moment is 5 μB at the upper landing and 1 at the top, so the barrier assumes that the spin changes freely on the way.", "r²SCAN+rVV10": 2.94, "HSE06+rVV10": 2.56, "rev-vdW-DF2": 2.78, "RPBE": 3.34}, {"member": "monolayer 1T-HfSe₂", "note": "The finer k-mesh moved r²SCAN+rVV10's binding energy from 4.63 to 4.06 eV, so it probably depends on the cell's size too. The finer k-mesh moved r²SCAN+rVV10's barrier from 1.81 to 2.21 eV, so it probably depends on the cell's size too.", "r²SCAN+rVV10": 2.21, "HSE06+rVV10": 2.31, "rev-vdW-DF2": 1.66, "RPBE": 1.75}, {"member": "monolayer 1T-HfS₂", "note": "The finer k-mesh moved r²SCAN+rVV10's binding energy from 4.87 to 4.44 eV, so it probably depends on the cell's size too.", "r²SCAN+rVV10": 3.1, "HSE06+rVV10": 3.17, "rev-vdW-DF2": 2.69, "RPBE": 2.81}, {"member": "monolayer 1T-PtSe₂", "note": "In its deepest minimum the guest has taken the site of one Pt, which it has pushed 1.9 Å away. That minimum still counts, as that atom keeps at least half of its bonds. The finer k-mesh moved r²SCAN+rVV10's barrier from 0.82 to 1.13 eV, so it probably depends on the cell's size too.", "r²SCAN+rVV10": 1.13, "HSE06+rVV10": 1.21, "rev-vdW-DF2": 0.92, "RPBE": 1.03}, {"member": "monolayer 1T-PtS₂", "note": "From above the atom can stop at a height of 0.7 Å, but a way that never rises more than 0.1 eV above that leads on to a minimum that is 0.34 eV lower, in r²SCAN+rVV10 on the coarser k-mesh. So that minimum is taken as the landing.", "r²SCAN+rVV10": 2.27, "HSE06+rVV10": 2.24, "rev-vdW-DF2": 2.18, "RPBE": 2.22}, {"member": "monolayer 1T-SnS₂", "note": "A trap lies on the path, out of which the atom has to climb about 3.8 eV in r²SCAN+rVV10, more than the barrier from above. In r²SCAN+rVV10 the cell's moment is 3 μB at the upper landing and 1 at the top, so the barrier assumes that the spin changes freely on the way. The finer k-mesh moved r²SCAN+rVV10's binding energy from 5.82 to 5.49 eV, so it probably depends on the cell's size too. The finer k-mesh moved r²SCAN+rVV10's barrier from 1.48 to 1.82 eV, so it probably depends on the cell's size too. On that mesh the guest leaves a band partly filled, which at this coverage costs an energy that a lone atom wouldn't pay.", "r²SCAN+rVV10": 1.82, "HSE06+rVV10": 1.68, "rev-vdW-DF2": 1.16, "RPBE": 1.46}, {"member": "monolayer 1T-TiS₂", "note": "A trap lies on the path, out of which the atom has to climb about 1.8 eV in r²SCAN+rVV10, more than the barrier from above.", "r²SCAN+rVV10": 1.13, "HSE06+rVV10": 0.96, "rev-vdW-DF2": 1.03, "RPBE": 1.05}, {"member": "monolayer 1T-ZrS₂", "note": "The finer k-mesh moved r²SCAN+rVV10's binding energy from 5.40 to 5.00 eV, so it probably depends on the cell's size too.", "r²SCAN+rVV10": 2.5, "HSE06+rVV10": 2.57, "rev-vdW-DF2": 2.18, "RPBE": 2.15}, {"member": "monolayer GaS", "note": "A trap lies on the path, out of which the atom has to climb about 2.1 eV in r²SCAN+rVV10, more than the barrier from above. The highest hop stays outside the sheet, on one face, so the crossing itself is easier than the barrier. A negative barrier means that those single points put the top's structure under the landing's, so that they show no barrier at that structure. The top is a crossing of two electronic states, and not a smooth saddle. Other functionals would put that crossing elsewhere, so their single points there are probably too low.", "r²SCAN+rVV10": 0.11, "HSE06+rVV10": 0.05, "rev-vdW-DF2": -0.01, "RPBE": 0.15}, {"member": "monolayer GaSe", "note": "A trap lies on the path, out of which the atom has to climb about 2.4 eV in r²SCAN+rVV10, more than the barrier from above. The highest hop stays outside the sheet, on one face, so the crossing itself is easier than the barrier. A negative barrier means that those single points put the top's structure under the landing's, so that they show no barrier at that structure. The top is a crossing of two electronic states, and not a smooth saddle. Other functionals would put that crossing elsewhere, so their single points there are probably too low.", "r²SCAN+rVV10": 0.05, "HSE06+rVV10": 0.0, "rev-vdW-DF2": -0.07, "RPBE": 0.06}, {"member": "monolayer InSe", "note": "From above the atom can stop at a height of 3.7 Å, but a way that never rises more than 0.1 eV above that leads on to a minimum that is 0.29 eV lower, in r²SCAN+rVV10 on the coarser k-mesh. So that minimum is taken as the landing. A trap lies on the path, out of which the atom has to climb about 1.0 eV in r²SCAN+rVV10, more than the barrier from above. The highest hop stays outside the sheet, on one face, so the crossing itself is easier than the barrier. A negative barrier means that those single points put the top's structure under the landing's, so that they show no barrier at that structure.", "r²SCAN+rVV10": 0.11, "HSE06+rVV10": 0.17, "rev-vdW-DF2": -0.03, "RPBE": -0.05}, {"member": "monolayer h-BN", "note": "In r²SCAN+rVV10 the cell's moment is 5 μB at the upper landing and 1 at the top, so the barrier assumes that the spin changes freely on the way.", "r²SCAN+rVV10": 4.97, "HSE06+rVV10": 5.2, "rev-vdW-DF2": 4.22, "RPBE": 4.28}], "agreement": {"margin": 0.1, "all methods": {"on_each_member's_sign": {"agree": 17, "disagree": 0}, "on_each_pair's_order": {"agree": 167, "disagree": 11, "too_close_to_tell": 12}}, "rev-vdW-DF2 against r²SCAN+rVV10": {"on_each_member's_sign": {"agree": 17, "disagree": 0}, "on_each_pair's_order": {"agree": 174, "too_close_to_tell": 15}, "mean_difference": -0.31, "mean_absolute_difference_as_percent_of_the_mean_size": 15.3, "mean_absolute_difference_in_changes_between_members_as_percent_of_their_mean_size": 12.3}, "RPBE against r²SCAN+rVV10": {"on_each_member's_sign": {"agree": 18, "disagree": 0, "too_close_to_tell": 2}, "on_each_pair's_order": {"agree": 171, "disagree": 6, "too_close_to_tell": 13}, "mean_difference": -0.147, "mean_absolute_difference_as_percent_of_the_mean_size": 12.7, "mean_absolute_difference_in_changes_between_members_as_percent_of_their_mean_size": 17.8}, "HSE06+rVV10 against r²SCAN+rVV10": {"on_each_member's_sign": {"agree": 16, "disagree": 0, "too_close_to_tell": 2}, "on_each_pair's_order": {"agree": 139, "disagree": 0, "too_close_to_tell": 14}, "mean_difference": -0.0228, "mean_absolute_difference_as_percent_of_the_mean_size": 7.4, "mean_absolute_difference_in_changes_between_members_as_percent_of_their_mean_size": 11.9}}}, {"quantity": "the atom's binding energy in the deepest minimum that was found at the opening with the sheet's atoms in their places, from the free atom (positive where it binds), in eV", "methods_and_checks": ["Plane-wave PAW DFT in our DFT code, on a neutral, free-standing sheet. r²SCAN+rVV10 (in TaS₂ and NbS₂, rev-vdW-DF2) relaxed the minima and paths, which the learned potential PET-MAD-S 1.6 proposed, and the other functionals are single points at its structures. The barriers are unchecked, as we found no measured one for a metal's passage through a known opening. Against related measurements, mostly on supported sheets or bulk crystals, r²SCAN+rVV10 missed two of our marks. Taking a top under the free atom's energy plus 0.3 eV as passable, it gave 4 of 5 reported outcomes (3 of them inferred with DFT's help), but not the only one that was blocked, Au at bilayer silica. For K on graphene it gave a binding 46% (0.46 eV) stronger, and a height just over 7% lower, than those on graphite, against marks of 25% and 7%. It met our marks on 6 bond lengths in graphene's holes (1.2% off on average; 4 are EXAFS fits of N-doped carbon powders) and on adatoms' sites and magnetism (5 of 6 right, but not Co's site). The search can miss a lower path or minimum. A second one, with other random starts and twice the effort, moved 5 of 58 random cases' barriers by over 0.1 eV: one down by 0.4 eV (53%), and four up by 8 to 14%. Another learned potential led DFT to a barrier over 0.1 eV lower in 2 of 27 (by 4 to 5%), and to such a deeper minimum in 1 of 28 (by 7% of its binding). Cells about twice as large moved 10 barriers by 0.05 eV on average (1.5% of their mean, but 45% of the smallest), and their binding energies by up to 7%, though the cases that depend most on the k-mesh weren't among them. In 4 cases VASP, on the same structures, differed by up to 0.02 eV in the barrier (at most 8%) and up to 0.13 eV in the binding energy (29% of that one)."], "members": [{"member": "graphene", "r²SCAN+rVV10": 1.24, "HSE06+rVV10": 1.2, "rev-vdW-DF2": 1.47, "RPBE": 0.73}, {"member": "hexagonal bilayer SiO₂", "note": "In its deepest minimum the guest has opened a bond of the sheet, and pushed one O 1.6 Å from its site. That minimum still counts, as each atom keeps at least half of its bonds.", "r²SCAN+rVV10": 1.02, "HSE06+rVV10": 1.05, "rev-vdW-DF2": 1.51, "RPBE": 0.74}, {"member": "monolayer 1H-MoSe₂", "note": "In r²SCAN+rVV10 a minimum with an atom of the sheet out of its place lies 0.75 eV deeper. In its deepest minimum the guest has taken the site of one Mo, which it has pushed 2.1 Å away. That minimum still counts, as that atom keeps at least half of its bonds.", "r²SCAN+rVV10": 3.22, "HSE06+rVV10": 3.47, "rev-vdW-DF2": 3.78, "RPBE": 2.8}, {"member": "monolayer 1H-MoS₂", "note": "In r²SCAN+rVV10 a minimum with an atom of the sheet out of its place lies 1.43 eV deeper.", "r²SCAN+rVV10": 2.66, "HSE06+rVV10": 2.69, "rev-vdW-DF2": 2.97, "RPBE": 2.16}, {"member": "monolayer 1H-MoTe₂", "note": "In its deepest minimum the guest has taken the site of one Mo, which it has pushed 2.0 Å away. That minimum still counts, as that atom keeps at least half of its bonds. The top is a crossing of two electronic states, and not a smooth saddle. Other functionals would put that crossing elsewhere, so their single points there are probably too low.", "r²SCAN+rVV10": 5.23, "HSE06+rVV10": 5.92, "rev-vdW-DF2": 5.65, "RPBE": 4.53}, {"member": "monolayer 1H-NbS₂", "rev-vdW-DF2": 7.43, "r²SCAN+rVV10": 6.37, "RPBE": 6.36}, {"member": "monolayer 1H-TaS₂", "rev-vdW-DF2": 6.88, "r²SCAN+rVV10": 5.94, "RPBE": 5.81}, {"member": "monolayer 1H-WSe₂", "note": "In r²SCAN+rVV10 a minimum with an atom of the sheet out of its place lies 1.54 eV deeper. In its deepest minimum the guest has opened a bond of the sheet, and pushed one W 1.6 Å from its site. That minimum still counts, as each atom keeps at least half of its bonds.", "r²SCAN+rVV10": 2.14, "HSE06+rVV10": 2.61, "rev-vdW-DF2": 2.53, "RPBE": 1.23}, {"member": "monolayer 1H-WS₂", "note": "In r²SCAN+rVV10 a minimum with an atom of the sheet out of its place lies 1.63 eV deeper.", "r²SCAN+rVV10": 2.07, "HSE06+rVV10": 2.1, "rev-vdW-DF2": 2.42, "RPBE": 1.6}, {"member": "monolayer 1T-HfSe₂", "note": "The finer k-mesh moved r²SCAN+rVV10's binding energy from 4.63 to 4.06 eV, so it probably depends on the cell's size too. The finer k-mesh moved r²SCAN+rVV10's barrier from 1.81 to 2.21 eV, so it probably depends on the cell's size too.", "r²SCAN+rVV10": 4.06, "HSE06+rVV10": 4.14, "rev-vdW-DF2": 4.94, "RPBE": 4.03}, {"member": "monolayer 1T-HfS₂", "note": "The finer k-mesh moved r²SCAN+rVV10's binding energy from 4.87 to 4.44 eV, so it probably depends on the cell's size too.", "r²SCAN+rVV10": 4.44, "HSE06+rVV10": 4.51, "rev-vdW-DF2": 5.27, "RPBE": 4.33}, {"member": "monolayer 1T-PtSe₂", "note": "In its deepest minimum the guest has taken the site of one Pt, which it has pushed 1.9 Å away. That minimum still counts, as that atom keeps at least half of its bonds. The finer k-mesh moved r²SCAN+rVV10's barrier from 0.82 to 1.13 eV, so it probably depends on the cell's size too.", "r²SCAN+rVV10": 5.93, "HSE06+rVV10": 5.85, "rev-vdW-DF2": 6.4, "RPBE": 5.5}, {"member": "monolayer 1T-PtS₂", "note": "In its deepest minimum the guest has taken the site of one Pt, which it has pushed 1.9 Å away. That minimum still counts, as that atom keeps at least half of its bonds.", "r²SCAN+rVV10": 6.42, "HSE06+rVV10": 6.32, "rev-vdW-DF2": 6.91, "RPBE": 5.96}, {"member": "monolayer 1T-SnS₂", "note": "In r²SCAN+rVV10 a minimum with an atom of the sheet out of its place lies 2.29 eV deeper. The finer k-mesh moved r²SCAN+rVV10's binding energy from 5.82 to 5.49 eV, so it probably depends on the cell's size too. The finer k-mesh moved r²SCAN+rVV10's barrier from 1.48 to 1.82 eV, so it probably depends on the cell's size too. On that mesh the guest leaves a band partly filled, which at this coverage costs an energy that a lone atom wouldn't pay.", "r²SCAN+rVV10": 5.49, "HSE06+rVV10": 5.67, "rev-vdW-DF2": 6.3, "RPBE": 5.13}, {"member": "monolayer 1T-TiS₂", "note": "In r²SCAN+rVV10 a minimum with an atom of the sheet out of its place lies 0.05 eV deeper.", "r²SCAN+rVV10": 6.16, "HSE06+rVV10": 5.94, "rev-vdW-DF2": 6.84, "RPBE": 5.98}, {"member": "monolayer 1T-ZrS₂", "note": "The finer k-mesh moved r²SCAN+rVV10's binding energy from 5.40 to 5.00 eV, so it probably depends on the cell's size too.", "HSE06+rVV10": 5.02, "rev-vdW-DF2": 5.78, "RPBE": 4.92}, {"member": "monolayer GaS", "note": "In r²SCAN+rVV10 a minimum with an atom of the sheet out of its place lies 0.2 eV deeper. The top is a crossing of two electronic states, and not a smooth saddle. Other functionals would put that crossing elsewhere, so their single points there are probably too low.", "r²SCAN+rVV10": 3.18, "HSE06+rVV10": 3.28, "rev-vdW-DF2": 3.86, "RPBE": 3.04}, {"member": "monolayer GaSe", "note": "The top is a crossing of two electronic states, and not a smooth saddle. Other functionals would put that crossing elsewhere, so their single points there are probably too low.", "r²SCAN+rVV10": 3.67, "HSE06+rVV10": 3.78, "rev-vdW-DF2": 4.34, "RPBE": 3.53}, {"member": "monolayer InSe", "note": "In r²SCAN+rVV10 a minimum with an atom of the sheet out of its place lies 0.15 eV deeper.", "r²SCAN+rVV10": 3.48, "HSE06+rVV10": 3.7, "rev-vdW-DF2": 3.9, "RPBE": 3.07}, {"member": "monolayer h-BN", "r²SCAN+rVV10": 0.93, "HSE06+rVV10": 0.92, "rev-vdW-DF2": 1.03, "RPBE": 0.47}]}]}